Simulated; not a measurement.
{"formula": "AuTeSe", "space_group": "P2/c", "property": "optical response and colour of a metal", "method": {"name": "r²SCAN+rVV10", "program": "dft", "known_error": "In our tests on 21 metals, its reflectance near 633 nm missed the measured one by 4 percentage points in the median, but by 19 to 28 in copper, TiN and AuAl₂, and in an earlier test by 38 in VN."}, "notes": ["The spectrum is that of independent particles, without local fields or spin–orbit coupling. The free electrons' damping isn't calculated, but taken as 0.1 eV. The transitions between bands are smeared by 0.1 eV, and their lifetimes, which would smooth peaks and dips, are left out.", "A reflectance is a flat surface's at normal incidence, and the colour is that of its mirror reflection in daylight. They and ε are means over polarisations. The film is free-standing and has that mean ε, and the sunlight is AM1.5G. The sphere is far smaller than the wavelength, and a value for a range is a mean over photon energy.", "r²SCAN+rVV10 puts the filled d bands of Au too high, so any transitions from them begin too low, in a true metal by some tenths of an eV.", "The lowest plasmon is taken as the first energy at which ε₁ rises through zero with an ε₂ under 2, or under 5 if that zero is sharp. The strongest peak of energy loss can lie far higher. Over 8 eV ε₁ often grazes zero, so the plasmon can be many eV wide, and another zero could have counted. Its energy hasn't been tested against measurement."], "values": {"unscreened_plasma_energy_of_free_electrons_eV": 1.54, "least_unscreened_plasma_energy_over_polarisations_eV": 1.31, "polarisation_of_plasmon_and_onset": "in the direction in which the crystal conducts best", "lowest_plasmon_eV": 17.57, "interband_onset_eV": null, "reflectance_percent": {"450 nm": 54, "550 nm": 65, "633 nm": 65, "650 nm": 64}, "permittivity_at_633_nm": {"ε1": -7.3, "ε2": 30}, "interband_ε2": {"0.5 eV": 44, "0.75 eV": 36, "1 eV": 38, "1.25 eV": 49, "1.5 eV": 42, "2 eV": 28, "3 eV": 9.3, "5 eV": 6.1}, "plasmonic_quality_−ε1/ε2_at_633_nm": 0.24, "colour_CIELAB": {"L*": 84, "a*": -2, "b*": 9, "C*": 9}, "sunlight_absorbed_by_an_opaque_piece_percent": 39, "daylight_through_a_10_nm_film_percent": 20, "width_of_hyperbolic_range_eV": 0.0, "absorption_of_a_small_sphere_in_water_um2_per_um3": {"400 to 700 nm": 18, "700 to 1350 nm": 3.0}, "mean_interband_ε2_from_800_to_2500_nm": 42}, "structure": {"cell": {"a": 8.505, "b": 4.323, "c": 9.809, "beta": 124.49}, "sites": [["Au", "2a", 0, 0, 0], ["Au", "2f", 0.5, 0.4622, 0.25], ["Te", "4g", 0.3117, 0.0352, 0.8109], ["Se", "4g", 0.1918, 0.3969, 0.9612]], "relaxed_in": "r²SCAN+rVV10", "starting_structure": "a calculated one, made by putting other elements into a structure from the Materials Project or the Crystallography Open Database and relaxing it with the learned potential PET-OMat"}, "ground_state": {"method": "r²SCAN+rVV10", "program": "dft", "energy_above_hull_meV_per_atom": 41, "magnetic_order": "none"}, "notes_on_the_results": {"notes": ["The free electrons' plasma energy is 1.54 eV (1.9 at 23° from c, 1.4 at 12° from a and 1.3 along b). The plasmon is given for light polarised in the direction in which the crystal conducts best. That polarisation's ε₁ first rises through zero at 0.18 eV, but with an ε₂ of 61 that is too damped to count as a plasmon. The lowest zero that is sharp, or has little loss, is the plasmon at 17.57 eV.", "Up to 8 eV, the mean ε₂ of the transitions between bands has local peaks of 46 at 0.6 eV and 48 at 1.3 eV. For light polarised in the direction in which the crystal conducts best, the ε₂ of the transitions between bands is already over 1 at 0.3 eV, the lowest energy that is looked at, so no onset is given. A clear window, in which it stays under 1 just above the plasmon, is looked for only where the plasmon lies under 5 eV.", "The absorption of a small sphere of it in water has no strong, clear peak between 0.5 and 5 eV, but rises to 86 μm² per μm³ by 5 eV. The sphere's plasmon needs ε₁ near −3.5 and a small ε₂.", "From 3.21 eV to 4.49 eV, ε₁ is negative for one polarisation and positive for another, and that is the widest of several such stretches. But to count as hyperbolic it has to be larger in size than ε₂ in both, and no such range is 0.05 eV wide. Within that stretch it comes nearest at 4.08 eV, where ε is −5.8 + 10i at 15° from c and 2.7 + 8.0i at 49° from a."]}, "run_times": {"this_property": ["r²SCAN+rVV10 single point with independent-particle optics (12 atoms, 200 k-points, 100-point k-mesh for the optics, 186 bands, k·p interpolation between the k-points): 62 s on 16 vCPUs (AMD EPYC)."]}}